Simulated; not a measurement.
{"formula": "HfSnF6", "space_group": "C2/m", "property": "refractive index and optical absorption", "method": {"name": "r²SCAN by independent particles, moved to HSE06's gap, without excitons, local fields, phonons or spin–orbit coupling", "program": "dft", "known_error": "In our tests on 54 crystals with direct gaps over 1.2 eV, it missed the refractive index measured below the gap by 3% on average, while Abbe numbers were about a quarter too high, and absorption near the edge was often only half the measured."}, "notes": ["The onsets rest on HSE06's gap, which is too narrow in such halides, and leave out excitons, which lower a real edge and so take back part of that error. In our tests on five, that gap lay from 1.5 eV under the measured edge of absorption to 0.3 above it.", "Coordinates of k are in the reciprocal axes of the conventional cell.", "The remaining notes are on the crystal's structure and ground state.", "The gap of a halide in r²SCAN is typically 25 to 35% too narrow, by our tests.", "With spin–orbit coupling a gap in r²SCAN is usually too narrow, so it needn't be nearer the real one than the gap without."], "caution": "Some of these results are doubtful; see the notes after them.", "values": {"refractive_index_at_long_wavelengths": 1.53, "electronic_permittivity": 2.33, "refractive_index_at_589_nm": 1.55, "birefringence_at_long_wavelengths": 0.001, "birefringence_at_589_nm": 0.001, "abbe_number": 35, "onset_of_direct_absorption_at_1_per_μm_eV": 5.8, "onset_above_band_gap_eV": 0.02, "onset_of_direct_absorption_at_10_per_μm_eV": 6.05, "direct_absorption_at_589_nm_per_μm": 0, "efficiency_of_an_ideal_solar_cell_0.5_μm_thick_by_direct_absorption_percent": 0.0}, "structure": {"cell": {"a": 10.568, "b": 6.23, "c": 6.101, "beta": 125.18}, "sites": [["Hf", "2a", 0, 0, 0], ["Sn", "2d", 0, 0.5, 0.5], ["F", "4i", 0.2268, 0, 0.1563], ["F", "8j", 0.0351, 0.2275, 0.262]], "relaxed_in": "r²SCAN", "starting_structure": "a calculated one from the Alexandria database"}, "ground_state": {"method": "r²SCAN", "program": "dft", "energy_above_hull_meV_per_atom": 75, "magnetic_order": "none"}, "notes_on_the_results": {"notes": ["Every transition is moved up by 0.84 eV, which makes the least direct gap 5.79 eV, as in HSE06. That is also its band gap, to within 0.02 eV.", "The transition across r²SCAN's least direct gap, at the zone-boundary point k = (1, 0, −0.5), is allowed: its Kane energy 2|p|²/m is 1.79 eV, as a mean over polarisations.", "The polarisations' onsets lie close together: their spread, from where one reaches 1 per μm to where all do, is 0.01 eV.", "Up to 13 eV, the mean ε₂, smoothed by 0.1 eV, has peaks of 4.0 at 6.8 eV, 4.3 at 10.1 eV and 0.93 at 11.8 eV.", "Spin–orbit coupling, which is left out, narrows the least direct gap by 0.11 eV, and may move the onsets by as much.", "The remaining notes are on the crystal's structure and ground state.", "The crystal's relaxation moved far from the starting structure.", "The crystal lies 75 meV per atom above another structure of this formula, one built by analogy with a form of ZrSnF₆, in space group P2/c."]}, "run_times": {"this_property": ["HSE06 single point with band energies (8 atoms, 3×3×3 k-mesh, bands at 4 k-points): 7 s on 16 vCPUs (AMD EPYC).", "r²SCAN single point with independent-particle optics (8 atoms, 5×5×5 k-mesh, 78 bands, k·p interpolation between the k-points): 23 s on 4 vCPUs (AMD EPYC).", "r²SCAN single point with independent-particle optics (8 atoms, 5×5×5 k-mesh, 1 k-point for the optics, 24 empty bands): 21 s on 4 vCPUs (Intel Xeon).", "Together these used 4.8 vCPU-minutes."]}}